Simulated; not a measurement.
{"material": "amorphous Si₅₀Al₄₀Ge₁₀ oxide", "nominal_atomic_percent": {"Al": 14.29, "Ge": 3.57, "O": 64.29, "Si": 17.86}, "how_its_cells_were_made": "The learned potential PET-MAD-S 1.6 cooled 6 melts of about 98 atoms (starting temperature 4000 to 4300 K) at 88 to 96 K/ps, with its pressure corrected to DFT's, to 45% of their starting temperature, and then to 300 K in a few ps. VASP, in r²SCAN+rVV10 without spin, then relaxed each glass's atoms and volume at 0 K. Springs kept the hot anions from pairing. So fast a quench leaves more disorder than a real glass has, and the composition may really crystallise or unmix.", "cell": "Number 5 of 6. One cell's values scatter about the glass's.", "atoms_in_the_cell": {"Al": 14, "Ge": 4, "O": 63, "Si": 17}, "structure": {"method": "A learned potential's quench, last relaxed in r²SCAN+rVV10 by our DFT code.", "cubic_cell_side_angstrom": 10.909, "positions_angstrom": {"Al": [[6.52, 2.81, 5.04], [1.73, 9.57, 2.33], [10.85, 10.02, 10.19], [6.48, 9.44, 10.67], [2.3, 8.57, 7.52], [6.46, 1.9, 10.9], [4.67, 0.98, 6.71], [8.75, 2.89, 9.79], [8.75, 1.5, 3.91], [4.56, 8.81, 3.0], [3.51, 9.71, 5.33], [9.87, 1.35, 7.48], [8.08, 6.89, 6.96], [3.62, 8.05, 0.26]], "Ge": [[6.31, 10.7, 3.97], [8.66, 9.46, 8.26], [0.8, 4.93, 4.17], [3.16, 10.5, 10.18]], "O": [[7.48, 9.49, 4.41], [5.03, 5.43, 0.56], [1.59, 9.43, 6.13], [8.3, 0.42, 7.83], [7.22, 8.55, 1.03], [1.43, 7.29, 8.21], [2.45, 4.59, 4.65], [0.13, 6.52, 4.39], [9.21, 2.91, 7.09], [5.41, 2.87, 0.88], [5.47, 10.2, 2.56], [9.16, 0.36, 5.34], [2.91, 3.94, 1.03], [2.76, 9.58, 0.83], [4.73, 9.25, 10.4], [8.61, 6.51, 0.23], [10.28, 9.91, 8.53], [4.19, 3.75, 9.66], [0.85, 8.12, 2.48], [1.21, 0.4, 10.29], [3.86, 1.2, 10.05], [10.74, 4.01, 5.29], [9.45, 10.61, 0.1], [6.41, 7.26, 6.7], [5.61, 0.23, 8.07], [8.26, 2.15, 0.48], [1.85, 2.67, 9.12], [4.48, 7.58, 1.75], [6.84, 6.32, 2.26], [0.02, 5.96, 9.95], [6.85, 1.45, 3.97], [10.11, 8.94, 4.41], [4.49, 5.41, 3.17], [3.03, 9.46, 3.61], [8.67, 8.77, 6.59], [1.89, 2.28, 2.72], [8.46, 0.37, 2.52], [8.86, 7.02, 8.53], [3.86, 8.37, 6.56], [0.73, 4.63, 2.44], [0.71, 0.02, 2.19], [8.59, 5.42, 6.2], [3.08, 0.34, 6.23], [10.27, 2.08, 3.32], [4.38, 5.89, 5.78], [1.15, 0.64, 4.63], [6.4, 1.98, 6.57], [2.66, 9.75, 8.74], [2.57, 6.89, 10.53], [9.17, 7.38, 2.61], [0.58, 0.93, 7.16], [4.98, 3.51, 4.82], [10.18, 1.94, 9.29], [3.94, 2.34, 7.52], [6.86, 0.21, 0.3], [7.28, 9.14, 9.16], [5.11, 10.72, 5.29], [8.23, 3.25, 4.75], [0.56, 2.82, 0.49], [8.77, 4.53, 9.53], [5.11, 8.05, 4.44], [7.08, 2.23, 9.21], [0.5, 8.45, 10.51]], "Si": [[6.85, 1.2, 7.93], [5.04, 7.35, 5.91], [4.36, 3.97, 0.34], [9.23, 3.99, 5.87], [1.52, 3.45, 1.67], [3.45, 2.48, 9.0], [8.42, 0.52, 0.96], [8.0, 7.24, 1.51], [10.54, 7.72, 3.41], [0.71, 1.25, 3.21], [0.75, 1.96, 10.04], [8.9, 9.67, 5.15], [1.45, 0.17, 6.11], [9.31, 6.03, 9.77], [5.28, 6.12, 2.0], [4.05, 4.8, 4.62], [1.13, 7.15, 9.79]]}}, "density": {"method": "The volume that VASP's r²SCAN+rVV10 gave after the learned potential's quench.", "known_error": "It was 4% from the measured density (root mean square) in 45 oxide glasses and dense films.", "g_per_cm3": 2.75}, "thermal_conductivity": {"method": "Calculated by the harmonic theory of Allen and Feldman, in r²SCAN+rVV10 without spin, by our plane-wave PAW DFT code. That relaxed the cell's atoms again at its volume, to 0.003 eV/Å, and found its force constants by perturbation theory, at 500 eV and Γ. They were interpolated to 4×4×4 wavevectors, with the long-ranged forces of the Born charges. A mode's diffusivity sums its couplings to the others by the heat flux, and we gave that sum's delta function a Gaussian's standard deviation of 1.5 meV, which is four spacings of the lower half of the modes. The modes have Bose–Einstein statistics, and the structure is frozen at every temperature. Anharmonicity, the long free paths of sound waves, any electrons' heat and a film's interfaces are left out.", "known_error": "It usually reads low, and it failed its check on films. For about 55 bulk oxide glasses at room temperature, it gave a median 0.8 of the measured value, and 0.65 to 1.1 for eight in ten. About a quarter of those were measured as diffusivities, which we multiplied by our own heat capacities. For 19 oxide and nitride films the median was 0.8 too, but that range was 0.5 to 1.6, and it predicted the changes between one laboratory's films no better than assuming none. In–Zn and In–Ga–Zn oxides read 0.45 to 0.75, and no oxide of Hf or Zr could be checked. Other temperatures are nearly unchecked, and the cold values can be much lower still, as Si₃N₄'s was at 100 K.", "cautions": ["Some of these results are doubtful; see the notes after them."], "at_300_k_w_per_m_k": 0.978, "along_x_y_and_z_at_300_k_w_per_m_k": [1.15, 0.869, 0.912], "by_temperature_w_per_m_k": {"100 K": 0.483, "150 K": 0.677, "200 K": 0.812, "250 K": 0.908, "300 K": 0.978, "400 K": 1.07, "500 K": 1.13, "600 K": 1.17}, "notes_on_the_results": {"cautions": ["In this cell, some interpolated modes away from Γ are imaginary, and are left out."]}}, "dielectric_response": {"method": "Perturbation theory in r²SCAN+rVV10 by our DFT code, on a shifted 2×2×2 mesh, with the ions' part from the harmonic modes at Γ. One soft mode can dominate that part in a cell.", "known_error": "These weren't themselves checked against measurements. In 356 oxide cells both constants were a median 2% above those of a method in VASP, whose static constant erred by about 25% against measured oxides. That one was 1.6 to 1.8 times too high for five of nine films with much La or Zr, and only 0.4 to 0.6 of the four highest measured constants, those of Nb₂O₅, SrTa₂O₆, LaLuO₃ and a bismuth borate.", "electronic_dielectric_constant": 2.45, "static_dielectric_constant": 6.88, "mean_born_charges_e": {"Al": 2.73, "Ge": 3.32, "O": -1.69, "Si": 3.22}}, "run_times": ["r²SCAN+rVV10 relaxation, perturbation theory with a field and Allen–Feldman sums in our DFT code (98 atoms): 378 s on 16 vCPUs (AMD EPYC)."]}